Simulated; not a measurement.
{"material": "amorphous SiO₂/largely crystalline HfO₂ with an oxide layer of Zr, at 3.6×10¹⁴ cations/cm²", "family": "thinner and thicker dipole layers between amorphous silica and largely crystalline hafnia", "design": {"dopant": "Zr", "codopant": null, "share": 50, "cations": 4}, "added_cations_1e14_per_cm2": {"Zr": 3.63}, "method": "Learned potentials made this structure. NEP89 quenched the two films, and PET-MAD relaxed them, and then, with every mass set to 25 u, melted the middle of the stack at 5000 K, held it at 3200 K for 4.5 ps, cooled it to 1400 K in 9 ps and then to 100 K, and relaxed it. r²SCAN at 500 eV (PAW, Γ point, dipole correction) then relaxed it for up to 12 steps, towards 0.12 eV/Å. Atoms tagged 0 stayed where the potentials put them, and those tagged 2 moved as one body. The undoped stacks' and crystalline oxides' values were calculated beforehand in the DFT code, with the same PAW files. A threshold shift is the vacuum step of a blank, which is the same stack with a layer of HfO₂, less this stack's. The blank's layer has as many cations as this one. What HSE06 adds to the blank is taken from a blank with eight. No cell was tested for whether bonds still join the silica to the hafnia.", "check_against_measurements": "At this dose the method failed its check. With La, Al and Y, mean shifts from the blank were 0.165 V off, where predicting no shift gives 0.166, though the three came out in the measured order. From the stack with no layer, which wasn't the check's zero, they were 0.05 V off. The measured values were interpolated or scaled from other doses, and the other elements and quantities are unchecked at this one. No measured shift was compared for Zr.", "limits": "There is no silicon channel, gate metal or fixed charge, and the layer was put at the interface by hand. The potentials have no explicit long-range electrostatics. PET-MAD's energies favour large dipoles more than r²SCAN's do, so it probably exaggerates differences between layers. The slab's free faces can set its gap. The melt's height is fixed by an assumed volume for each oxide, which the added thickness mostly repeats.", "note": "This is one small glass. Its step scatters from glass to glass by 0.6 to 1.2 V, depending on the layer, so only the mean of many is a prediction. A state's shares are as the DFT code divides it among the atoms, and another division would give other shares.", "zero_of_the_shifts": "The blank only adds HfO₂ to HfO₂, which should shift nothing, yet its vacuum step lies 0.21 ± 0.05 V from that of the stack with no layer, for an unknown cause. So the zero of these shifts is unsure by about that much, and those from the blank were mostly more negative than the measured ones. This layer's mean shift is negative from the blank and positive from the stack with no layer, so the calculation doesn't show which way it moves a threshold.", "threshold_shift_of_all_cells_V": {"mean": -0.005, "standard_error": 0.066, "cells": 126, "mean_from_the_stack_with_no_layer": 0.207}, "r2SCAN": {"vacuum_step_hafnia_less_silica_eV": -0.88, "slab_gap_eV": 4.224, "highest_filled_state_shares": {"O": 0.94, "Si": 0.0, "Hf": 0.05, "Zr": 0.0}, "lowest_empty_state_shares": {"O": 0.36, "Si": 0.01, "Hf": 0.4, "Zr": 0.23}, "threshold_shift_V": -0.043, "largest_force_left_eV_per_angstrom": 0.06, "dopants": {"Zr": {"effective_coordination_number": 5.01, "oxygen_bond_angstrom": 2.062, "share_of_its_oxygens_on_Si": 0.48, "share_of_its_oxygens_on_Hf": 0.67}}, "Si_O_Si_bridges": 41, "oxygens_on_one_Si": 14, "O_O_bonds": 0}, "structure_from_the_learned_potentials": {"cell_angstrom": [10.5, 10.5, 28.0], "elements": "O O Si Si Si O O O Si O O Si O O Si O Si O Si Si O O O O O Si O Si O O O O Si O Si Si O O Si O O O O Si O O O O O O Si O O Si O O O O O O Si O Si O Si Si O O O Si Si O O O O O O O Hf O O Hf O Hf O Hf Hf O Hf O Hf Hf O O Hf O O O Hf O O O O O O Hf O O Hf O O Hf O O Hf O Hf O Hf O Hf Hf Hf O Hf O Hf O O O Hf O O O O O O O O O Hf O O Hf O O O O Zr Zr O O Zr Zr O O", "tags": "111000111001100110111010000111100000001000100111101011110011111010111000221111211121221112211211222122211221112111112111122122111212121122111112111111111111", "positions_angstrom": [[3.042, 9.45, 10.017], [9.774, 1.24, 10.249], [0.674, 6.892, 10.978], [5.177, 0.056, 7.004], [10.236, 8.836, 7.39], [8.065, 0.122, 8.703], [4.832, 6.436, 16.739], [1.636, 0.795, 10.807], [6.763, 1.648, 12.568], [1.141, 4.42, 7.783], [4.697, 5.555, 5.823], [2.072, 4.377, 11.205], [8.216, 2.315, 12.536], [2.021, 5.082, 5.419], [1.091, 3.98, 6.217], [1.484, 8.162, 11.607], [2.85, 9.987, 14.382], [6.965, 6.523, 6.967], [9.231, 10.302, 9.75], [6.122, 5.63, 9.55], [1.027, 6.518, 9.422], [5.476, 10.496, 8.567], [7.669, 6.288, 9.341], [4.266, 1.364, 6.605], [8.49, 2.088, 6.974], [3.159, 6.142, 5.949], [2.283, 10.496, 5.633], [5.438, 0.478, 10.111], [4.143, 7.763, 11.852], [0.951, 3.306, 10.734], [5.366, 7.08, 9.742], [9.384, 10.019, 6.594], [2.674, 8.983, 6.147], [4.204, 9.258, 6.724], [2.622, 1.268, 6.617], [8.585, 3.684, 6.63], [8.774, 4.814, 7.811], [2.877, 6.382, 7.536], [2.705, 0.525, 9.665], [6.706, 0.15, 6.398], [2.934, 7.616, 5.265], [1.292, 8.655, 6.978], [0.302, 1.841, 12.761], [8.154, 0.487, 7.125], [1.854, 2.555, 6.038], [8.529, 9.544, 10.952], [2.868, 4.779, 9.816], [6.55, 0.283, 13.481], [5.864, 4.865, 10.979], [9.471, 7.399, 7.197], [6.037, 6.353, 15.504], [7.084, 4.106, 6.04], [6.981, 7.67, 11.893], [0.475, 1.825, 11.181], [6.394, 1.449, 10.992], [5.601, 9.579, 10.882], [10.009, 3.853, 5.784], [5.543, 4.683, 8.187], [3.115, 9.947, 12.775], [9.612, 7.162, 11.341], [8.521, 8.25, 11.902], [3.202, 3.986, 12.263], [2.945, 8.853, 11.557], [2.164, 1.002, 8.177], [5.583, 7.987, 11.074], [2.068, 5.464, 8.6], [1.214, 5.618, 11.838], [4.043, 1.321, 10.108], [5.838, 2.771, 13.366], [8.352, 6.4, 7.829], [6.032, 5.204, 6.713], [10.206, 9.215, 8.97], [9.338, 3.068, 21.09], [1.832, 9.929, 20.472], [9.637, 1.309, 18.979], [5.271, 1.047, 16.099], [7.217, 2.662, 17.553], [7.75, 10.129, 16.272], [3.275, 8.329, 20.92], [1.486, 9.111, 14.601], [10.37, 8.232, 18.53], [8.637, 8.469, 17.313], [9.917, 8.413, 22.735], [5.759, 3.307, 19.394], [1.863, 1.334, 22.396], [3.044, 1.293, 20.734], [0.882, 3.273, 18.546], [4.996, 5.483, 19.693], [6.003, 2.964, 15.843], [4.092, 3.111, 20.886], [8.65, 1.15, 20.886], [0.551, 10.241, 18.792], [2.877, 7.828, 19.022], [6.774, 4.485, 21.631], [5.861, 10.2, 19.777], [9.872, 3.149, 17.128], [9.729, 6.763, 20.849], [7.176, 7.476, 22.662], [5.9, 6.349, 21.71], [9.96, 1.172, 15.123], [9.843, 9.904, 20.595], [1.468, 3.285, 20.597], [1.944, 8.381, 22.55], [6.789, 1.652, 20.084], [4.057, 9.121, 15.195], [0.589, 6.655, 22.31], [1.686, 6.545, 20.611], [1.855, 1.467, 18.925], [6.027, 7.091, 18.729], [10.094, 4.842, 19.204], [1.856, 4.76, 22.619], [9.48, 2.773, 13.948], [4.439, 4.018, 15.112], [7.37, 6.692, 20.275], [0.364, 6.094, 15.179], [4.497, 1.103, 18.962], [8.683, 4.973, 20.851], [6.684, 7.859, 15.55], [8.799, 1.442, 16.863], [2.161, 3.028, 16.913], [0.951, 6.521, 18.619], [2.986, 4.906, 20.911], [0.475, 3.117, 22.291], [2.291, 4.843, 18.692], [8.346, 8.272, 21.256], [9.859, 1.152, 22.578], [3.396, 8.339, 17.126], [2.357, 10.004, 17.467], [7.788, 6.666, 17.721], [7.342, 10.066, 21.254], [3.225, 4.79, 16.517], [9.879, 4.943, 22.631], [5.158, 8.883, 17.996], [5.36, 8.121, 20.473], [7.494, 4.402, 19.177], [2.052, 6.829, 16.851], [3.905, 6.496, 21.972], [4.271, 10.253, 21.158], [2.794, 0.889, 15.145], [10.268, 5.696, 16.996], [8.459, 4.655, 17.467], [10.034, 10.171, 17.034], [4.725, 3.404, 17.589], [0.651, 10.002, 22.184], [5.525, 6.073, 14.001], [6.937, 5.01, 15.985], [9.762, 4.721, 14.358], [2.048, 5.158, 14.991], [5.001, 4.513, 12.82], [3.337, 1.364, 17.106], [9.745, 7.879, 15.662], [9.03, 8.858, 13.318], [6.08, 9.864, 15.162], [10.112, 9.671, 14.773], [7.88, 2.45, 15.221], [7.496, 8.981, 18.96]]}, "structure_after_r2SCAN": {"cell_angstrom": [10.5, 10.5, 28.0], "elements": "O O Si Si Si O O O Si O O Si O O Si O Si O Si Si O O O O O Si O Si O O O O Si O Si Si O O Si O O O O Si O O O O O O Si O O Si O O O O O O Si O Si O Si Si O O O Si Si O O O O O O O Hf O O Hf O Hf O Hf Hf O Hf O Hf Hf O O Hf O O O Hf O O O O O O Hf O O Hf O O Hf O O Hf O Hf O Hf O Hf Hf Hf O Hf O Hf O O O Hf O O O O O O O O O Hf O O Hf O O O O Zr Zr O O Zr Zr O O", "tags": "111000111001100110111010000111100000001000100111101011110011111010111000221111211121221112211211222122211221112111112111122122111212121122111112111111111111", "positions_angstrom": [[2.971, 9.293, 9.879], [9.733, 1.189, 10.275], [0.585, 6.736, 10.938], [5.177, 0.056, 7.004], [10.236, 8.836, 7.39], [8.065, 0.122, 8.703], [4.758, 5.942, 16.567], [1.542, 0.569, 10.764], [6.795, 1.329, 12.507], [1.141, 4.42, 7.783], [4.697, 5.555, 5.823], [2.076, 4.263, 11.127], [8.286, 1.884, 12.504], [2.021, 5.082, 5.419], [1.091, 3.98, 6.217], [1.402, 8.01, 11.516], [2.804, 9.498, 14.218], [6.965, 6.523, 6.967], [9.203, 10.257, 9.758], [6.144, 5.564, 9.527], [0.959, 6.446, 9.382], [5.476, 10.496, 8.567], [7.675, 6.273, 9.338], [4.266, 1.364, 6.605], [8.49, 2.088, 6.974], [3.159, 6.142, 5.949], [2.283, 10.496, 5.633], [5.368, 0.366, 10.113], [4.048, 7.55, 11.711], [1.081, 3.138, 10.526], [5.338, 6.984, 9.643], [9.384, 10.019, 6.594], [2.674, 8.983, 6.147], [4.204, 9.258, 6.724], [2.622, 1.268, 6.617], [8.585, 3.684, 6.63], [8.774, 4.814, 7.811], [2.877, 6.382, 7.536], [2.643, 0.392, 9.636], [6.706, 0.15, 6.398], [2.934, 7.616, 5.265], [1.292, 8.655, 6.978], [0.429, 1.903, 12.688], [8.154, 0.487, 7.125], [1.854, 2.555, 6.038], [8.488, 9.415, 10.905], [2.896, 4.812, 9.807], [6.501, -0.064, 13.33], [5.905, 4.748, 10.922], [9.471, 7.399, 7.197], [5.982, 5.894, 15.383], [7.084, 4.106, 6.04], [6.886, 7.538, 11.822], [0.509, 1.742, 11.113], [6.386, 1.295, 10.935], [5.482, 9.443, 10.843], [10.009, 3.853, 5.784], [5.543, 4.683, 8.187], [3.08, 9.713, 12.637], [9.528, 6.996, 11.305], [8.431, 8.097, 11.825], [3.193, 3.838, 12.179], [2.874, 8.657, 11.401], [2.164, 1.002, 8.177], [5.5, 7.852, 10.996], [2.068, 5.464, 8.6], [1.124, 5.438, 11.78], [3.958, 1.171, 10.171], [5.878, 2.46, 13.287], [8.352, 6.4, 7.829], [6.032, 5.204, 6.713], [10.206, 9.215, 8.97], [9.224, 2.454, 20.845], [1.718, 9.314, 20.226], [9.523, 0.719, 18.74], [5.124, 0.549, 15.802], [7.003, 2.02, 17.368], [7.558, 9.664, 16.172], [3.16, 7.715, 20.674], [1.507, 8.515, 14.37], [10.268, 7.65, 18.267], [8.45, 7.9, 17.02], [9.802, 7.798, 22.489], [5.68, 2.69, 19.128], [1.748, 0.72, 22.151], [2.929, 0.678, 20.488], [0.769, 2.696, 18.317], [4.907, 4.881, 19.448], [5.882, 2.477, 15.613], [3.978, 2.496, 20.641], [8.535, 0.535, 20.64], [0.434, 9.621, 18.545], [2.758, 7.214, 18.771], [6.659, 3.87, 21.385], [5.751, 9.596, 19.55], [9.771, 2.601, 16.892], [9.614, 6.148, 20.604], [7.061, 6.861, 22.416], [5.786, 5.734, 21.464], [9.873, 0.672, 14.945], [9.729, 9.289, 20.35], [1.353, 2.67, 20.351], [1.829, 7.766, 22.305], [6.676, 1.049, 19.87], [4.026, 8.631, 14.983], [0.475, 6.041, 22.064], [1.572, 5.93, 20.366], [1.741, 0.874, 18.68], [5.923, 6.502, 18.509], [9.997, 4.255, 18.971], [1.741, 4.145, 22.374], [9.484, 2.405, 13.938], [4.385, 3.665, 14.884], [7.258, 6.08, 20.041], [0.304, 5.62, 14.983], [4.4, 0.53, 18.732], [8.568, 4.358, 20.606], [6.708, 7.369, 15.543], [8.65, 0.902, 16.697], [2.038, 2.46, 16.696], [0.848, 5.954, 18.384], [2.872, 4.291, 20.665], [0.36, 2.503, 22.045], [2.18, 4.268, 18.453], [8.231, 7.658, 21.011], [9.744, 0.538, 22.333], [3.306, 7.781, 16.903], [2.224, 9.401, 17.248], [7.735, 6.081, 17.545], [7.228, 9.451, 21.009], [3.081, 4.236, 16.29], [9.765, 4.328, 22.386], [5.022, 8.341, 17.819], [5.245, 7.506, 20.227], [7.422, 3.788, 18.905], [1.992, 6.243, 16.569], [3.79, 5.881, 21.726], [4.156, 9.639, 20.912], [2.607, 0.356, 15.026], [10.195, 5.171, 16.789], [8.393, 4.133, 17.208], [9.889, 9.607, 16.796], [4.559, 2.831, 17.327], [0.536, 9.388, 21.939], [5.486, 5.795, 13.856], [6.817, 4.505, 15.793], [9.505, 4.378, 14.28], [1.832, 4.441, 14.802], [5.026, 4.218, 12.71], [3.22, 0.832, 16.932], [9.695, 7.381, 15.441], [8.873, 8.639, 13.278], [6.012, 9.425, 14.95], [10.168, 9.202, 14.666], [7.81, 2.029, 15.119], [7.378, 8.371, 18.728]]}, "run_times": ["melt and quench of 2 cells with the learned potential PET-MAD, 64 runs (156 atoms): 1,876 to 5,556 s each on 4 vCPUs (AMD EPYC, Intel Xeon).", "r²SCAN relaxation, 128 runs (156 atoms): 100 to 693 s each on 16 vCPUs (AMD EPYC, Intel Xeon).", "HSE06 single point, 4 runs (156 atoms): 367 to 879 s each on 16 vCPUs (AMD EPYC, Intel Xeon)."]}